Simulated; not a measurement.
{"film": "amorphous InGaZnO₄ of low density (5.24 g/cm³)", "defect": "an oxygen vacancy", "method": "Plane-wave PAW DFT in VASP 6.6.1, with the potentials In_d, Ga_d_GW, Zn, O and H, at 450 eV, in a periodic amorphous cell of about 72 metal atoms, made self-consistent at the one k-point (¼, ¼, ¼). Each run begins with a rough one in PBEsol, which in a charged cell gives a BRMIX warning, as it starts from neutral atoms. Every run is a single point at a structure that r²SCAN relaxed in our DFT code, in a cell that a learned potential had quenched. A defect's structure is a minimum from a search about one site. It needn't be the lowest there, nor its charge the stable one. The cell has one defect for about 100 O, and a uniform background cancels any charge. Its O are matched to the perfect film's by the least movement, which also names any vacant site, and a distance from the defect is from the nearest of that site and its H. r²SCAN and LAK are meta-GGAs, and HSE06 is a screened hybrid. A hyperfine coupling, as ESR or ENDOR sees it, is between the cell's one unpaired electron and a nucleus, with the atoms at rest, scalar relativity and no spin–orbit coupling. It has an isotropic (Fermi contact) part and a dipolar one, and its principal values include both. The core's polarisation is included for O, and left out for the metals. The nuclear g-factors are 5.586 for ¹H, −0.758 for ¹⁷O, 1.231 for ¹¹⁵In, 1.344 for ⁶⁹Ga and 0.350 for ⁶⁷Zn, from PySCF's table. An atom's spin is that within its own sphere, so the atoms' spins add up to less than one, and H's small sphere holds only about 37% of a neutral H atom's. The spread is the share of the atoms over which the spin lies, by the participation ratio of their spins' sizes. The pattern's standard deviation is that in field of all the ESR lines together, resolved splittings included, from the couplings of all the cell's In, Ga and H, taken as those isotopes, over all directions, at a g of 2 and in a much greater field. It isn't one line's width, and where one nucleus gives most of it, ESR may see separate lines. In, Ga and Zn count as bonded to O within 2.65, 2.35 and 2.5 Å, and to H within 2.45, 2.2 and 2.25, and H to O within 1.3.", "film's_making": "The film is modelled by 8 cubic, periodic and stoichiometric cells of 168 atoms, with no surface and no hydrogen of their own. A learned potential cooled each from a melt, at 10 K/ps from 1,900 to 700 K, in a swollen box that it then released, which left it less dense, with wider voids. r²SCAN relaxed the cells to zero pressure, though a cube keeps a shear stress of about 1 GPa, and aged them: it put a vacancy (neutral, and +2) or a proton at each O, or a hydride beside each metal atom, relaxed, undid that and relaxed again, and kept any form that was over 0.04 eV lower with no O–O or metal–metal bond. A wider search can still find lower ones. A sputtered or ALD film isn't made so, and its structure may differ.", "known_errors": "Such a form is almost never the stable one, and many sites have none. Of about 2,100, 99% lay over the mean of the two neighbouring charges in HSE06, and a neutral H atom by 1.7 to 3.2 eV. In eight small radicals in r²SCAN, each element's largest principal values were on average within 3% of those of PySCF with all electrons. In another, whose spin lies in a p orbital of O, r²SCAN's isotropic part there was 50% too large, and HSE06's 4%. At a Zn with spin in its d shell, the core's term that is left out can exceed the isotropic coupling. In six defects' cells in r²SCAN, four k-points moved the largest isotropic coupling by at most 3%, though in three the gap closed, so a larger cell, which wasn't tried, might not hold the electron so. LAK's and HSE06's values are at r²SCAN's structure, and would differ at their own. No second code has repeated a film.", "lab_check": "Against the largest principal values at ten nuclei, of interstitial Zn in ZnSe, H in CaF₂, muonium in MgO and the radicals ZnH, GaO and InO, HSE06's median miss was 5%, with eight within 30%, which passes our bars of 15% and three quarters. r²SCAN's was 5%, and LAK's 6%. But the only Ga and In among them, in GaO and InO, were 46 and 68% too small in HSE06, 30 and 44% in r²SCAN, and 10 and 12% in LAK. We found no measured coupling of a vacancy, or in a film.", "series": "Hyperfine couplings: oxygen vacancies in amorphous InGaZnO₄ of low density (5.24 g/cm³)", "cell": {"name": "cell 6, site 159, from a later search", "atoms_with_no_defect": "In24 Ga24 Zn24 O96", "side_Å": 13.49, "film's_density_g/cm³": 5.24}, "charge": "+1", "metals_about_the_vacant_site_in_the_perfect_film": "In2Ga", "atoms_within_4_Å_of_the_defect_or_described_below,_by_their_numbers_in_this_cell,_xyz_in_Å": "the vacant site: 0.00 0.00 0.00; Ga 46: -1.29 -1.19 0.46; In 19: 2.03 0.18 1.04; In 9: 1.04 -0.47 -2.16; O 115: 1.98 1.10 -0.93; O 79: 2.20 -1.66 0.02; O 154: -2.39 -1.38 -0.99; O 152: 0.98 -0.31 2.78; O 129: -0.46 -2.84 0.74; O 119: -0.37 0.76 -2.99; O 76: -2.00 -1.01 2.15; O 124: 0.25 -2.39 -1.98; Ga 44: 0.99 -3.03 -0.43; O 149: 1.69 2.29 1.62; In 5: 1.32 3.14 -0.40; O 159: -0.69 3.50 -0.95; Zn 60: -1.64 -2.28 -2.53; In 16: -0.46 -3.56 2.70", "electrons": "one more than O²⁻, OH⁻, H⁻ and H₂ need", "spin's_spread": {"r²SCAN": 0.034, "LAK": 0.035, "HSE06": 0.03}, "atom_with_the_most_spin_in_its_sphere": {"r²SCAN": "Ga 46", "LAK": "Ga 46", "HSE06": "Ga 46"}, "nuclei,_which_are_any_H_and_the_atoms_with_the_most_spin_or_contact_density": [{"nucleus": "⁶⁹Ga of atom 46", "neighbours": "O at 1.83, 1.84 and 1.86 Å; nearest metal Ga at 3.06 Å", "from_the_defect_Å": 1.82, "in_the_perfect_film": "O at 1.82, 1.83, 1.85 and 1.87 Å; nearest metal Ga at 3.04 Å", "moved_from_there_Å": 0.03, "spin_in_s,_p_and_d": {"r²SCAN": "0.109 0.103 0.008", "LAK": "0.109 0.100 0.007", "HSE06": "0.112 0.105 0.010"}, "isotropic_coupling_MHz": {"r²SCAN": 2119, "LAK": 2145, "HSE06": 2153}, "principal_values_MHz": {"r²SCAN": [2051, 2054, 2251], "LAK": [2073, 2076, 2285], "HSE06": [2082, 2086, 2290]}}, {"nucleus": "¹⁷O of atom 154", "neighbours_(and_how_many_O_each_metal_has)": "Ga at 1.83 Å (3 O), Ga at 1.87 Å (4 O), Zn at 1.94 Å (4 O)", "from_the_defect_Å": 2.93, "in_the_perfect_film": "Ga at 1.83 Å (4 O), Ga at 1.85 Å (4 O), Zn at 1.94 Å (4 O)", "moved_from_there_Å": 0.08, "spin_in_s,_p_and_d": {"r²SCAN": "0.007 0.062 0.000", "LAK": "0.007 0.068 0.000", "HSE06": "0.007 0.060 0.000"}, "isotropic_coupling_MHz": {"r²SCAN": -60.8, "LAK": -62.4, "HSE06": -60.5}, "principal_values_MHz": {"r²SCAN": [-47.8, -48.0, -86.5], "LAK": [-49.4, -49.7, -88.2], "HSE06": [-47.7, -48.1, -85.6]}}, {"nucleus": "¹⁷O of atom 129", "neighbours_(and_how_many_O_each_metal_has)": "Ga at 1.86 Å (3 O), Ga at 1.88 Å (4 O), In at 2.08 Å (5 O)", "from_the_defect_Å": 2.97, "in_the_perfect_film": "Ga at 1.87 Å (4 O), Ga at 1.88 Å (4 O), In at 2.07 Å (5 O)", "moved_from_there_Å": 0.05, "spin_in_s,_p_and_d": {"r²SCAN": "0.005 0.040 0.000", "LAK": "0.005 0.041 0.000", "HSE06": "0.005 0.040 0.000"}, "isotropic_coupling_MHz": {"r²SCAN": -43.2, "LAK": -43.5, "HSE06": -44.8}, "principal_values_MHz": {"r²SCAN": [-34.7, -34.8, -60.0], "LAK": [-35.3, -35.4, -59.7], "HSE06": [-36.2, -36.5, -61.8]}}, {"nucleus": "¹¹⁵In of atom 9", "neighbours": "O at 2.05, 2.08, 2.08 and 2.21 Å; nearest metal Ga at 3.08 Å", "from_the_defect_Å": 2.44, "in_the_perfect_film": "O at 2.07, 2.13, 2.15, 2.19 and 2.26 Å; nearest metal Ga at 3.06 Å", "moved_from_there_Å": 0.26, "spin_in_s,_p_and_d": {"r²SCAN": "0.005 0.002 0.003", "LAK": "0.003 0.001 0.003", "HSE06": "0.005 0.003 0.003"}, "isotropic_coupling_MHz": {"r²SCAN": 145, "LAK": 96, "HSE06": 143}, "principal_values_MHz": {"r²SCAN": [139, 139, 156], "LAK": [90, 91, 108], "HSE06": [135, 136, 157]}}, {"nucleus": "¹¹⁵In of atom 19", "neighbours": "O at 2.09, 2.11, 2.12, 2.17 and 2.22 Å; nearest metal In at 3.11 Å", "from_the_defect_Å": 2.29, "in_the_perfect_film": "O at 2.14, 2.14, 2.15, 2.18, 2.26 and 2.29 Å; nearest metal In at 3.16 Å", "moved_from_there_Å": 0.15, "spin_in_s,_p_and_d": {"r²SCAN": "0.003 0.002 0.003", "LAK": "0.002 0.001 0.004", "HSE06": "0.004 0.003 0.003"}, "isotropic_coupling_MHz": {"r²SCAN": 109, "LAK": 64, "HSE06": 114}, "principal_values_MHz": {"r²SCAN": [102, 103, 122], "LAK": [57, 58, 78], "HSE06": [106, 106, 129]}}, {"nucleus": "¹¹⁵In of atom 16", "neighbours": "O at 2.07, 2.08, 2.13, 2.17 and 2.23 Å; nearest metal In at 3.24 Å", "from_the_defect_Å": 4.49, "in_the_perfect_film": "O at 2.07, 2.09, 2.11, 2.16 and 2.24 Å; nearest metal In at 3.23 Å", "moved_from_there_Å": 0.08, "spin_in_s,_p_and_d": {"r²SCAN": "0.003 0.001 0.000", "LAK": "0.002 0.001 0.000", "HSE06": "0.003 0.001 0.000"}, "isotropic_coupling_MHz": {"r²SCAN": 84.2, "LAK": 65.3, "HSE06": 77.5}, "principal_values_MHz": {"r²SCAN": [82.6, 82.8, 87.2], "LAK": [63.8, 63.9, 68.3], "HSE06": [75.8, 75.9, 80.8]}}], "ESR_pattern's_standard_deviation_mT": {"whole": {"r²SCAN": 87.7, "LAK": 87.2, "HSE06": 88.8}, "without_the_nucleus_that_adds_most": {"r²SCAN": 22.8, "LAK": 15.6, "HSE06": 21.9}}, "run_times": ["r²SCAN single point with spin, and hyperfine couplings, in VASP (167 atoms): 1,941 s on 16 vCPUs (Intel Xeon).", "LAK single point with spin, and hyperfine couplings, in VASP (167 atoms): 2,280 s on 16 vCPUs (AMD EPYC).", "HSE06 single point with spin, and hyperfine couplings, in VASP (167 atoms): 4,671 s on 32 vCPUs (AMD EPYC)."]}